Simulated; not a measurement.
{"formula": "MgAl2Cl8", "space_group": "C2/c", "property": "Seebeck coefficient against doping and temperature", "of": {"carriers": "holes"}, "method": {"name": "Boltzmann equation at a constant relaxation time, on HSE06's bands with spin–orbit coupling, as our own script fitted them to its levels and r²SCAN's", "program": "The DFT code and BoltzTraP2 26.3.1", "known_error": "In our only tests with gaps over 1 eV in r²SCAN, on three oxides and TiCoSb, whose gaps reach 2.2 eV, it fell short of all 14 measured coefficients, typically by a third."}, "notes": ["BoltzTraP2 interpolated the bands from 114 k-points that symmetry leaves distinct, and misses further points near the edges by about 3 meV.", "Each mass is that of one parabolic band with as many holes and the same conductivity or Seebeck coefficient.", "The values without an axis are for grains of all orientations side by side. In so low a symmetry the axes are the conductivity's principal ones, which are found anew at each doping and temperature.", "While one sign of carrier conducts, the coefficient depends on how the relaxation time changes with energy, and not on its length. The second set of values has scattering in proportion to the density of states, which in doped crystals missed measurements by more, nearly always falling short, and sometimes had the wrong sign.", "Doping only moves the Fermi level in the static crystal's bands, which is crude at 10²¹ per cm³. Phonon drag and polarons are left out, and whether the crystal can be so doped or so heated isn't calculated.", "The remaining notes are on the crystal's structure and ground state.", "The gap of a halide in r²SCAN+rVV10 is typically 25 to 35% too narrow, by our tests."], "caution": "Some of these results are doubtful; see the notes after them.", "values": {"net_doping_per_cm3": [1e+18, 1e+19, 1e+20, 1e+21], "seebeck_coefficient_microvolt_per_K": {"300 K": [744, 546, 348, 152], "600 K": [804, 606, 407, 209], "900 K": [837, 638, 440, 241]}, "seebeck_coefficient_with_scattering_by_density_of_states_microvolt_per_K": {"300 K": [707, 508, 311, 118], "600 K": [781, 583, 385, 188], "900 K": [825, 627, 429, 232]}, "seebeck_coefficient_by_axis_microvolt_per_K": {"best conducting": {"300 K": [743, 545, 347, 151], "600 K": [799, 601, 402, 203], "900 K": [830, 631, 433, 233]}, "second": {"300 K": [738, 540, 341, 144], "600 K": [819, 620, 422, 225], "900 K": [849, 650, 452, 253]}, "third": {"300 K": [754, 556, 358, 164], "600 K": [800, 601, 403, 205], "900 K": [838, 640, 442, 244]}}, "conductivity_over_relaxation_time_1e18_per_ohm_m_s": {"300 K": [0.003, 0.03, 0.29, 2.4], "600 K": [0.0015, 0.015, 0.15, 1.4], "900 K": [0.001, 0.01, 0.1, 0.94]}, "conductivity_over_relaxation_time_by_axis_1e18_per_ohm_m_s": {"best conducting": {"300 K": [0.0047, 0.047, 0.46, 3.8], "600 K": [0.0024, 0.024, 0.23, 2.1], "900 K": [0.0015, 0.015, 0.15, 1.4]}, "second": {"300 K": [0.0023, 0.023, 0.23, 1.8], "600 K": [0.0011, 0.011, 0.11, 1.0], "900 K": [0.0008, 0.008, 0.079, 0.75]}, "third": {"300 K": [0.002, 0.02, 0.19, 1.6], "600 K": [0.0011, 0.011, 0.11, 0.99], "900 K": [0.00074, 0.0074, 0.073, 0.68]}}, "fermi_level_below_the_valence_band_top_eV": {"300 K": [-0.18, -0.12, -0.06, 0.01], "600 K": [-0.41, -0.29, -0.17, -0.05], "900 K": [-0.66, -0.48, -0.3, -0.12]}, "conductivity_mass_in_electron_masses": {"300 K": [9.4, 9.4, 9.6, 12], "600 K": [18, 18, 19, 21], "900 K": [28, 28, 28, 30]}, "seebeck_mass_in_electron_masses": {"300 K": [7.0, 7.0, 6.9, 6.2], "600 K": [5.5, 5.5, 5.5, 5.2], "900 K": [4.8, 4.8, 4.7, 4.5]}, "highest_power_factor_over_relaxation_time_1e10_W_per_m_K2_s": {"300 K": 6.0, "600 K": 6.0, "900 K": 5.5}, "doping_at_that_power_factor_per_cm3": {"300 K": 6e+20, "600 K": 1e+21, "900 K": 1e+21}, "seebeck_coefficient_at_that_power_factor_microvolt_per_K": {"300 K": 194, "600 K": 209, "900 K": 241}, "gap_of_these_bands_eV": 6.61}, "structure": {"cell": {"a": 16.918, "b": 7.57, "c": 11.626, "beta": 131.61}, "sites": [["Mg", "4e", 0, 0.012, 0.25], ["Al", "8f", 0.0896, 0.2556, 0.0349], ["Cl", "8f", 0.07, 0.2275, 0.6858], ["Cl", "8f", 0.0897, 0.2496, 0.2219], ["Cl", "8f", 0.1598, 0.0185, 0.0291], ["Cl", "8f", 0.1631, 0.4882, 0.0504]], "relaxed_in": "r²SCAN+rVV10", "starting_structure": "a calculated one from the Materials Project"}, "ground_state": {"method": "r²SCAN+rVV10", "program": "dft", "energy_above_hull_meV_per_atom": 20, "magnetic_order": "none"}, "notes_on_the_results": {"notes": ["The holes are so heavy that they may hop rather than move in bands, which the calculation assumes.", "The bands are r²SCAN's, corrected by a fit to HSE06's own levels at 36 k-points. Near the edges the fit misses a point that is left out of it by about 1 meV, on average.", "The bands have a gap of 6.61 eV, against a gap of 5.95 eV in r²SCAN with spin–orbit coupling.", "Within 0.3 eV of their top, the valence bands have maxima at Γ (one valley), at a point near k = (0, 0.13, 0) (one valley, 0.03 eV lower), at Γ (one valley, 0.06 eV lower), at Γ (one valley, 0.10 eV lower) and further off at other points. Here k is in the reciprocal axes of the conventional cell. Valleys with a barrier of under 15 meV between them count as one.", "The highest power factor is sought among the dopings of 10¹⁷ to 10²¹ per cm³ that give the coefficient the carriers' own sign, and leave the Fermi level within 0.5 eV of the gap. At 600 and 900 K it is still rising at one of those limits.", "The remaining notes are on the crystal's structure and ground state.", "Learned potentials relaxed some other structures of this formula and put them higher, and DFT didn't calculate them, so one may still be lower."]}, "run_times": {"this_property": ["r²SCAN single point (22 atoms, 18 k-points): 14 s on 4 vCPUs (AMD EPYC).", "r²SCAN single point (22 atoms, 75 k-points): 11 s on 16 vCPUs (AMD EPYC).", "r²SCAN single point with band energies, 3 runs (22 atoms, 18 k-points): from 10 s (bands at 20 k-points) to 11 s (bands at 47 k-points) on 16 vCPUs (AMD EPYC), summing to 31 s.", "r²SCAN+SOC single point with band energies, 5 runs (22 atoms, 18 k-points): from 18 s (bands at 4 k-points) to 2.6 min (bands at 74 k-points) on 16 vCPUs (Intel Xeon), summing to 5.7 min.", "Gaussian-process model of a hybrid's correction to the bands, 3 runs: 1 to 2 s each on 4 vCPUs (Intel Xeon), summing to 4 s.", "HSE06+SOC single point with band energies, 3 runs (22 atoms, 12 k-points, light settings): from 2.5 min to 3.7 min (both of those: bands at 9 k-points) on 32 vCPUs (Intel Xeon), summing to 9.3 min.", "BoltzTraP2, band interpolation and Boltzmann transport (22 atoms, 24 bands, 114 irreducible k-points): 5 s on 4 vCPUs (Intel Xeon).", "BoltzTraP2, band interpolation and search for valleys (22 atoms, 24 bands, 114 irreducible k-points): 3 s on 4 vCPUs (Intel Xeon).", "Together these used 6.7 vCPU-hours."]}}